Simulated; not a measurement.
{"formula": "In(SeO3)(OH)", "space_group": "P-1", "property": "point defect", "of": {"defect": "F on O's site", "site": ["O", "2i", 0.3549, 0.8826, 0.3148]}, "method": {"name": "DD-RSH-CAM supercell at one k-point, with the atoms held where r²SCAN left them after a search in PBEsol, and corrected for its size", "program": "VASP 6.6.1, with our DFT code for the band gap and the permittivities, and pydefect 0.10.1 for the correction", "known_error": "Seventeen donors' levels were 0.19 eV from measured ones on average, but the six deeper than 0.1 eV were 0.4 off and the worst 1.7."}, "notes": ["The study in r²SCAN has these doubts. A charge more negative than −1 would be unusual for this defect, and isn't counted. Its last electrons may be trapped on the host's atoms beside it. Whether a charge more negative than −1 is stable isn't known, since that turns on an energy that this method can't give. The hybrid ran only on its structures, so a level beside a charge of −2 isn't settled here either.", "Only the nearest neighbours are listed, so longer bonds may be left out.", "In our tests on nine oxides of Zn, Cd or main-group metals, DD-RSH-CAM's gap was always wider than the measured one, by 0.7 eV on average. So this gap may be too wide, and levels may lie nearer one edge or both than is given.", "The remaining notes are on the crystal's structure and ground state.", "The gap in r²SCAN is typically 20 to 30% too narrow, by our tests."], "caution": "Some of these results are doubtful; see the notes after them.", "structure": {"cell": {"a": 5.686, "b": 8.051, "c": 8.171, "alpha": 87.96, "beta": 79.69, "gamma": 83.1}, "sites": [["In", "2i", 0.1075, 0.0211, 0.1857], ["In", "2i", 0.308, 0.6853, 0.4862], ["H", "2i", 0.1564, 0.2393, 0.3918], ["H", "2i", 0.4873, 0.0792, 0.6972], ["Se", "2i", 0.102, 0.3596, 0.765], ["Se", "2i", 0.4285, 0.7297, 0.8817], ["O", "2i", 0.0082, 0.2146, 0.3598], ["O", "2i", 0.1432, 0.1565, 0.7074], ["O", "2i", 0.151, 0.5647, 0.3056], ["O", "2i", 0.1677, 0.8656, 0.959], ["O", "2i", 0.3269, 0.4367, 0.615], ["O", "2i", 0.3549, 0.8826, 0.3148], ["O", "2i", 0.36, 0.1806, 0.0469], ["O", "2i", 0.4737, 0.7852, 0.678]], "relaxed_in": "r²SCAN", "starting_structure": "a calculated one from the Materials Project"}, "values": {"host_band_gap_eV": 6.89, "stable_charges": [1, -1], "further_charges_may_be_stable": true, "transition_levels": [{"charges": "+1/-1", "above_valence_band_eV": 4.66, "below_conduction_band_eV": 2.22}]}, "ground_state": {"method": "r²SCAN", "program": "our DFT code", "energy_above_hull_meV_per_atom": 0, "magnetic_order": "none"}, "notes_on_the_results": {"notes": ["Charges from +1 to −3 were calculated, in a supercell of 84 atoms whose images lie 10.4 Å apart. There, at one mean-value k-point, away from Γ, VASP relaxed 20 defect structures with PBEsol, and then, with r²SCAN, the best at each charge that the defect held. A relaxation stops, often at its first step in the second functional, once it is predicted to gain under 4 meV more in the first or 8 meV in the second, and that gain is counted. One that runs out of steps may have up to 50 meV left. The size correction (after Kumagai and Oba) uses a static permittivity of 6.8 to 9.3 by axis. Of three sites it is on the one that is lowest at a charge of +1, by 0.47 and 0.55 eV in PBEsol. Its other charges were started only there, and on another site its levels may differ. Of the eight sites that O has, only three were calculated.", "VASP then ran DD-RSH-CAM on five of the defect's structures and on the perfect cell, with the atoms held. Those are the states that were stable in r²SCAN or might become so, and the hybrid hasn't tested any other charge. The valence-band top is the perfect cell's highest level, moved by r²SCAN's step from its k-point to the true top, and the gap of 6.9 eV is DD-RSH-CAM's by our DFT code. DD-RSH-CAM's share of exact exchange falls from 100% at short range to 31% at long range, which is the inverse of the crystal's electronic permittivity, and is half way between at 0.4 Å.", "As the Fermi level rises through the gap, the defect's charge seems to go from +1 to −1, then −2, then −3. (+1/−1) lies 4.66 eV above the valence-band top and 2.22 eV below the conduction-band bottom. It takes more than one electron at once, but there the charge 0 lies 0.02 eV higher, so near that a negative U isn't shown. (−1/−2) isn't settled, and came out 6.07 eV above the valence-band top and 0.82 eV below the conduction-band bottom. (−2/−3) isn't settled, and came out 6.75 eV above the valence-band top and 0.14 eV below the conduction-band bottom.", "Counting from the valence-band top, the study from r²SCAN's energies, in HSE06's gap of 5.2 eV, has (+1/0) at 3.32 eV; (0/−1) at 3.46 eV; (−1/−2) at 4.58 eV. That puts (+1/0) 1.85 eV, (0/−1) 1.71 eV and (−1/−2) 0.59 eV below HSE06's conduction-band bottom. Not all of that study's levels are settled.", "At a charge of +1, it has 1 H at 1.59 Å and 2 In at 2.17 to 2.21 Å, where O had 1 H at 0.97 Å and 2 In at 2.09 Å, and one H atom has moved 0.8 Å away from the defect's site. At a charge of −1, it has 2 In at 2.14 Å, where O had 1 H at 0.97 Å and 2 In at 2.09 Å (of which 1 H is now 2.63 Å away), and one H atom has moved 1.8 Å away from the defect's site. At a charge of −2, with one unpaired electron and 64% of the atoms' spin on one Se, it has 2 In at 2.11 to 2.15 Å, where O had 1 H at 0.97 Å and 2 In at 2.09 Å (of which 1 H is now 2.71 Å away), and one H atom has moved 2.0 Å away from the defect's site. At a charge of −3, it has 1 H at 1.73 Å and 2 In at 2.04 to 2.54 Å, where O had 1 H at 0.97 Å and 2 In at 2.09 Å, and lies 1.0 Å off the site, and one H atom has moved 1.6 Å away from the defect's site.", "At a charge of 0, DD-RSH-CAM leaves a force of 1.8 eV/Å, net of any in the perfect cell, on an atom of a localised state that misses being stable by 0.02 eV, so that state might gain up to some tenths of an eV by relaxing.", "At a charge of −3 at least one starting structure didn't settle, or rearranged the whole cell, and is left out. That near the conduction-band bottom, and at so high a charge, (−2/−3) may not lie in the gap at all, given the error of the correction for the cell's size.", "The remaining notes are on the crystal's structure and ground state.", "Learned potentials relaxed some other structures of this formula and put them higher, and DFT didn't calculate them, so one may still be lower."]}, "run_times": {"this_property": ["Our DFT code, r²SCAN DFPT permittivity and Born charges with their ground state (28 atoms, 32 k-points, further k-points of its own for the field's response): 17 s on 16 vCPUs (AMD EPYC).", "Our DFT code, RPA@r²SCAN dielectric matrix at one q-point with its ground state (28 atoms, 2 k-points, 1,524 empty bands, 150 eV screening cutoff): 74 s on 16 vCPUs (Intel Xeon).", "Our DFT code, DD-RSH-CAM single point (28 atoms, 18 k-points): 95 s on 16 vCPUs (AMD EPYC).", "Our DFT code, r²SCAN single point (28 atoms, 32 k-points): 9 s on 16 vCPUs (AMD EPYC).", "Our DFT code, HSE06 single point (28 atoms, 18 k-points): 1.7 min on 16 vCPUs (AMD EPYC).", "Our DFT code, r²SCAN single point with band energies (28 atoms, 60 k-points, bands at 4 k-points): 10 s on 16 vCPUs (AMD EPYC).", "Our DFT code, r²SCAN DFPT Γ-point phonons, permittivity and Born charges with their ground state (28 atoms, 32 k-points, further k-points of its own for the field's response): 90 s on 16 vCPUs (AMD EPYC).", "pydefect, finite-size charge corrections, 26 runs: 1 to 3 s each on 4 vCPUs, summing to 66 s.", "Its runs, timed or not, include those on the perfect crystal, and the semilocal search for the defect's structures."]}}